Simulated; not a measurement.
{"subject": "Diffusion of Al in place of Ti, with one Ti vacancy, along the Σ9 (221)[1-10] symmetric tilt boundary of TiN (rock salt)", "series": ["Vacancies, alone or with a guest, diffusing along the Σ9 (221)[1-10] symmetric tilt boundary of TiN (rock salt), in which the moving element changes", "Diffusion of Al in place of Ti, with one Ti vacancy, along grain boundaries of TiN (rock salt), in which the boundary changes"], "method": "Plane-wave PAW r²SCAN, at a cutoff of 510 eV, with no spin–orbit coupling, zero-point energy, tunnelling or entropy. The periodic cell has 272 sites and one defect, 10.8 Å from its images. Its size is fixed, as are the atoms at its second boundary, 12.6 Å away. The perfect crystal's cell has 128 sites, and meshes that are about as dense. A learned potential proposed the defect's forms and the hops between them, some of several atoms at once, within about 4.5 Å of the boundary. An optimiser of ours then relaxed on r²SCAN's forces the forms that might be lowest, and the forms and saddles of the lowest routes, aiming at 0.03 eV/Å, on 4 k-points and with a Gaussian smearing of 0.25 eV. Those runs had no spin. It passed by those of the host's hops that the potential, corrected by the case's DFT results, put about 0.3 eV or more under their route's top. Hops in which atoms pass from site to site in a ring round the cell were left out. Each relaxed hop was traced from end to end, in steps that move no atom by more than about 1 Å, so a short one may have no points but its ends and its top. No frequencies were calculated. Each energy is a single point on 24 k-points, with a search for lower electronic states, extrapolated from a smearing of 0.15 eV. There the program solves a few k-points and interpolates to the rest, and the search's trials take a coarser mesh. The other methods are such single points on r²SCAN's deciding structures, on 24 k-points, scaled to their own volume of TiN: PBEsol (480 eV, lengths × 0.9931) and RPBE (480 eV, lengths × 1.01). Lengths, charges and moments are r²SCAN's. A route is a chain of hops that carries Al on without end, at least partly along the named direction, and its migration barrier is its highest point over that defect's lowest form. A guest and its vacancy or extra atom travel together, within about half the cell's width, so routes on which they part are left out. Of the host's atoms only Ti was sent from site to site, so forms and routes with antisites weren't sought, though any that turned up count. They could raise or lower the barrier. Each migration barrier counts from the lowest state in its own cell, so where the boundary binds the mover it can have a higher one than the crystal and still carry more.", "known_errors": "In random cases without a gap, a second search, twice as hard and on another potential, changed the easiest direction's value by 0.03 eV on average (2% of the mean value), and by over 0.1 eV in 4 of 32, and the other direction's by 0.02 eV on average (1% of the mean value), and by over 0.1 eV in 3 of 32. In tests, mostly of metals' grain boundaries, a new search in a cell of about twice the area changed the easiest direction's value by 0.15 eV on average (8% of the mean value), and by over 0.1 eV in 7 of 12, and the other direction's by 0.13 eV on average (6% of the mean value), and by over 0.1 eV in 3 of 11. One ordered boundary or interface at 0 K isn't a real one, which is more disordered and has many routes.", "lab_check": "Too few measurements could be compared to pass or fail our migration barriers in conducting compounds. The mean error of r²SCAN was 1.56 eV for 3 loosely measured activation energies of guests in films of TiN (205% of their size, with all of ours too high). Such measurements disagree widely, and a film may have open gaps between its grains.", "clean_boundary": {"method": "r²SCAN", "crystal": "rock salt", "sigma": 9, "disorientation_deg": 38.94, "energy_J_m2": 2.4, "excess_volume_A": 0.6, "roomiest_hole_radius_A": 1.98, "roomiest_hole_radius_in_the_bulk_A": 1.83, "repeat_in_coincidence_cells": 2, "found_by": "A search of 5,439 trials on interatomic potentials, ranked by the learned PET-MAD, varied the grains' slide, the boundary's number of atoms and its repeat, at the crystal's composition. r²SCAN relaxed the lowest candidates, and this is the lowest of those that ended soundly, or the simplest that ties with it. Another form lies within 3% of its energy."}, "doubts": ["Some of these results are doubtful; see the notes after them."], "in_the_perfect_crystal": [{"defect": "Al in place of Ti, with one Ti vacancy", "searched": {"PET-MAD": {"starts": 20, "forms": 4, "paths": 13}, "r²SCAN": {"forms": 4, "paths": 2}}, "forms": [{"form": "A", "Al": {"neighbours_A": {"N": [1.97, 2.03, 2.06, 2.06, 2.06, 2.06]}, "next_atom_beyond_those_A": 2.99, "Voronoi_volume_A3": 8.5, "from_the_nearest_Ti_site_A": 0.01, "Bader_charge_e": 2.54}, "emptiest_Ti_site_before_it_was_emptied": {"neighbours_A": {"N": [2.12, 2.12, 2.12, 2.12, 2.12, 2.12]}, "next_atom_beyond_those_A": 2.99, "Voronoi_volume_A3": 9.5}, "nearest_atom_to_that_site_now_A": 2.17, "Al_to_that_A": 4.24, "over_the_lowest_form_eV": {"r²SCAN": 0.0}}, {"form": "B", "Al": {"neighbours_A": {"N": [2.0, 2.0, 2.05, 2.05, 2.12, 2.13]}, "next_atom_beyond_those_A": 2.91, "Voronoi_volume_A3": 8.7, "from_the_nearest_Ti_site_A": 0.11, "Bader_charge_e": 2.54}, "emptiest_Ti_site_before_it_was_emptied": {"neighbours_A": {"N": [2.12, 2.12, 2.12, 2.12, 2.12, 2.12]}, "next_atom_beyond_those_A": 2.99, "Voronoi_volume_A3": 9.5}, "nearest_atom_to_that_site_now_A": 2.18, "Al_to_that_A": 2.89, "over_the_lowest_form_eV": {"r²SCAN": 0.23}}], "main_hops": [{"hop": 1, "between_forms": ["B", "B"], "atoms_that_move_A": [["Al", 2.78]], "Al_at_the_top": {"neighbours_A": {"N": [1.75, 1.75]}, "next_atom_beyond_those_A": 2.11, "Voronoi_volume_A3": 10.3, "Bader_charge_e": 2.48}, "top_over_its_two_ends_eV": {"r²SCAN": [2.21, 2.21]}, "top_over_the_lowest_form_eV": {"r²SCAN": 2.44}}, {"hop": 2, "between_forms": ["A", "B"], "atoms_that_move_A": [["Ti", 2.84]], "Ti_at_the_top": {"neighbours_A": {"N": [1.87, 1.87, 2.13, 2.14]}, "next_atom_beyond_those_A": 2.47, "Voronoi_volume_A3": 10.9, "Bader_charge_e": 1.81}, "top_over_its_two_ends_eV": {"r²SCAN": [3.81, 3.58]}, "top_over_the_lowest_form_eV": {"r²SCAN": 3.81}}], "lowest_route_in_any_direction": {"hops_in_a_repeat": 6, "repeat_A": 3.0, "highest_hop": 2, "migration_barrier_eV": {"r²SCAN": 3.81, "PBEsol": 3.94, "RPBE": 3.48}}}], "at_the_boundary": [{"defect": "Al in place of Ti, with one Ti vacancy", "searched": {"PET-MAD": {"starts": 292, "forms": 439, "paths": 1178}, "r²SCAN": {"forms": 58, "paths": 21, "further_tops_looked_at": 33}}, "forms": [{"form": "A", "Al": {"height_A": 2.39, "neighbours_A": {"N": [1.87, 1.9, 1.91, 1.91]}, "next_atom_beyond_those_A": 2.76, "Voronoi_volume_A3": 11.4, "from_the_nearest_Ti_site_A": 0.26, "Bader_charge_e": 2.43}, "emptiest_Ti_site_before_it_was_emptied": {"height_A": 2.14, "neighbours_A": {"N": [2.03, 2.1, 2.1, 2.12, 2.12]}, "next_atom_beyond_those_A": 2.88, "Voronoi_volume_A3": 11.0}, "nearest_atom_to_that_site_now_A": 2.1, "Al_to_that_A": 2.93, "host_atoms_well_off_their_sites": 1, "over_the_lowest_form_eV": {"r²SCAN": 0.0}}, {"form": "B", "Al": {"height_A": 0.85, "neighbours_A": {"N": [1.94, 1.95, 1.99, 2.01]}, "next_atom_beyond_those_A": 2.77, "Voronoi_volume_A3": 11.9, "from_the_nearest_Ti_site_A": 0.09, "Bader_charge_e": 2.28}, "emptiest_Ti_site_before_it_was_emptied": {"height_A": 2.14, "neighbours_A": {"N": [2.03, 2.1, 2.1, 2.12, 2.12]}, "next_atom_beyond_those_A": 2.88, "Voronoi_volume_A3": 11.0}, "nearest_atom_to_that_site_now_A": 2.07, "Al_to_that_A": 5.14, "host_atoms_well_off_their_sites": 1, "over_the_lowest_form_eV": {"r²SCAN": 0.4}}, {"form": "C", "Al": {"height_A": 0.05, "neighbours_A": {"N": [1.95, 2.0, 2.0, 2.04, 2.06]}, "next_atom_beyond_those_A": 2.89, "Voronoi_volume_A3": 10.3, "from_the_nearest_Ti_site_A": 0.06, "Bader_charge_e": 2.5}, "emptiest_Ti_site_before_it_was_emptied": {"height_A": 0.81, "neighbours_A": {"N": [1.94, 2.0, 2.05, 2.15]}, "next_atom_beyond_those_A": 2.83, "Voronoi_volume_A3": 12.6}, "nearest_atom_to_that_site_now_A": 2.05, "Al_to_that_A": 3.14, "over_the_lowest_form_eV": {"r²SCAN": 0.61}}, {"form": "D", "Al": {"height_A": 1.37, "neighbours_A": {"N": [1.83, 1.96, 1.97, 2.12, 2.13]}, "next_atom_beyond_those_A": 2.76, "Voronoi_volume_A3": 9.8, "from_the_nearest_Ti_site_A": 0.32, "Bader_charge_e": 2.49}, "emptiest_Ti_site_before_it_was_emptied": {"height_A": 0.81, "neighbours_A": {"N": [1.94, 2.0, 2.05, 2.15]}, "next_atom_beyond_those_A": 2.83, "Voronoi_volume_A3": 12.6}, "nearest_atom_to_that_site_now_A": 2.03, "Al_to_that_A": 2.56, "host_atoms_well_off_their_sites": 2, "over_the_lowest_form_eV": {"r²SCAN": 0.83}}, {"form": "E", "Al": {"height_A": 0.93, "neighbours_A": {"N": [1.85, 1.9, 1.95, 2.12]}, "next_atom_beyond_those_A": 2.73, "Voronoi_volume_A3": 12.0, "from_the_nearest_Ti_site_A": 0.2, "Bader_charge_e": 2.37}, "emptiest_Ti_site_before_it_was_emptied": {"height_A": 1.37, "neighbours_A": {"N": [2.04, 2.09, 2.11, 2.12, 2.12, 2.19]}, "next_atom_beyond_those_A": 2.74, "Voronoi_volume_A3": 9.3}, "nearest_atom_to_that_site_now_A": 2.11, "Al_to_that_A": 2.77, "host_atoms_well_off_their_sites": 1, "over_the_lowest_form_eV": {"r²SCAN": 1.56}}, {"form": "F", "Al": {"height_A": 0.92, "neighbours_A": {"N": [1.89, 1.94, 1.94, 1.98]}, "next_atom_beyond_those_A": 2.8, "Voronoi_volume_A3": 11.9, "from_the_nearest_Ti_site_A": 0.12, "Bader_charge_e": 2.4}, "emptiest_Ti_site_before_it_was_emptied": {"height_A": 0.07, "neighbours_A": {"N": [1.98, 2.06, 2.07, 2.13, 2.14]}, "next_atom_beyond_those_A": 2.88, "Voronoi_volume_A3": 10.8}, "nearest_atom_to_that_site_now_A": 2.12, "Al_to_that_A": 3.27, "over_the_lowest_form_eV": {"r²SCAN": 1.63}}, {"form": "G", "Al": {"height_A": 0.06, "neighbours_A": {"N": [1.94, 1.97, 1.98, 2.06, 2.1]}, "next_atom_beyond_those_A": 2.79, "Voronoi_volume_A3": 10.0, "from_the_nearest_Ti_site_A": 0.1, "Bader_charge_e": 2.47}, "emptiest_Ti_site_before_it_was_emptied": {"height_A": 0.07, "neighbours_A": {"N": [1.98, 2.06, 2.07, 2.13, 2.14]}, "next_atom_beyond_those_A": 2.88, "Voronoi_volume_A3": 10.8}, "nearest_atom_to_that_site_now_A": 2.12, "Al_to_that_A": 2.94, "over_the_lowest_form_eV": {"r²SCAN": 1.92}}, {"form": "H", "Al": {"height_A": 0.8, "neighbours_A": {"N": [1.84, 1.93, 2.06]}, "next_atom_beyond_those_A": 2.46, "Voronoi_volume_A3": 12.8, "from_the_nearest_Ti_site_A": 0.35, "Bader_charge_e": 2.0}, "emptiest_Ti_site_before_it_was_emptied": {"height_A": 1.37, "neighbours_A": {"N": [2.04, 2.09, 2.11, 2.12, 2.12, 2.19]}, "next_atom_beyond_those_A": 2.74, "Voronoi_volume_A3": 9.3}, "nearest_atom_to_that_site_now_A": 2.06, "Al_to_that_A": 2.61, "host_atoms_well_off_their_sites": 2, "over_the_lowest_form_eV": {"r²SCAN": 2.01}}], "main_hops": [{"hop": 1, "between_forms": ["D", "B"], "atoms_that_move_A": [["Ti", 2.58], ["Al", 2.54]], "Al_at_the_top": {"height_A": 0.87, "neighbours_A": {"N": [1.85, 1.96, 2.0, 2.17]}, "next_atom_beyond_those_A": 2.79, "Voronoi_volume_A3": 12.3, "Bader_charge_e": 2.2, "moment_muB": -0.02}, "top_over_its_two_ends_eV": {"r²SCAN": [1.7, 2.13]}, "top_over_the_lowest_form_eV": {"r²SCAN": 2.54}}, {"hop": 2, "between_forms": ["E", "one that isn't listed"], "atoms_that_move_A": [["Ti", 2.18], ["N", 1.27]], "Ti_at_the_top": {"height_A": 0.18, "neighbours_A": {"N": [1.89, 1.89, 1.91]}, "next_atom_beyond_those_A": 3.03, "Voronoi_volume_A3": 13.1, "Bader_charge_e": 1.92}, "top_over_the_lowest_form_eV": {"r²SCAN": 2.57}}, {"hop": 3, "between_forms": ["H", "B"], "atoms_that_move_A": [["Ti", 2.23]], "Ti_at_the_top": {"height_A": 1.05, "neighbours_A": {"N": [1.98, 2.0, 2.07]}, "next_atom_beyond_those_A": 2.67, "Voronoi_volume_A3": 13.5, "Bader_charge_e": 1.67, "moment_muB": 0.47}, "top_over_its_two_ends_eV": {"r²SCAN": [0.58, 2.18]}, "top_over_the_lowest_form_eV": {"r²SCAN": 2.59}}, {"hop": 4, "between_forms": ["E", "H"], "atoms_that_move_A": [["Ti", 1.71]], "Ti_at_the_top": {"height_A": 1.36, "neighbours_A": {"N": [2.08, 2.25, 2.3, 2.5, 2.63]}, "next_atom_beyond_those_A": 2.81, "Voronoi_volume_A3": 13.1, "Bader_charge_e": 1.51, "moment_muB": 0.58}, "top_over_its_two_ends_eV": {"r²SCAN": [1.09, 0.65]}, "top_over_the_lowest_form_eV": {"r²SCAN": 2.65}}, {"hop": 5, "between_forms": ["F", "C"], "atoms_that_move_A": [["Al", 3.21]], "Al_at_the_top": {"height_A": 0.01, "neighbours_A": {"N": [1.97, 1.99]}, "next_atom_beyond_those_A": 2.42, "Voronoi_volume_A3": 13.3, "Bader_charge_e": 1.87}, "top_over_its_two_ends_eV": {"r²SCAN": [1.18, 2.2]}, "top_over_the_lowest_form_eV": {"r²SCAN": 2.81}}, {"hop": 6, "between_forms": ["G", "C"], "atoms_that_move_A": [["Ti", 3.09]], "Ti_at_the_top": {"height_A": 0.09, "neighbours_A": {"N": [1.98, 1.99]}, "next_atom_beyond_those_A": 2.41, "Voronoi_volume_A3": 13.4, "Bader_charge_e": 1.7, "moment_muB": 0.73}, "top_over_its_two_ends_eV": {"r²SCAN": [1.56, 2.87]}, "top_over_the_lowest_form_eV": {"r²SCAN": 3.48}}], "lowest_route_along_[1-10]": {"hops_in_a_repeat": 18, "repeat_A": {"[1-10]": 5.98, "[11-4]": 0.0}, "highest_hop": 4, "migration_barrier_eV": {"r²SCAN": 2.65, "PBEsol": 2.54, "RPBE": 2.54}}, "lowest_route_along_[11-4]": {"hops_in_a_repeat": 20, "repeat_A": {"[1-10]": 0.0, "[11-4]": 8.98}, "highest_hop": 6, "migration_barrier_eV": {"r²SCAN": 3.48, "PBEsol": 3.46, "RPBE": 3.39}}}], "result": {"in the perfect crystal": {"migration_barrier_eV": {"r²SCAN": 3.81, "PBEsol": 3.94, "RPBE": 3.48}}, "along [1-10]": {"migration_barrier_eV": {"r²SCAN": 2.65, "PBEsol": 2.54, "RPBE": 2.54}}, "along [11-4]": {"migration_barrier_eV": {"r²SCAN": 3.48, "PBEsol": 3.46, "RPBE": 3.39}}, "segregation_energy_eV_negative_if_bound": {"r²SCAN": -1.06, "PBEsol": -1.01, "RPBE": -0.96}, "easiest_top_over_the_lowest_state_in_the_perfect_crystal_eV": {"r²SCAN": 1.6, "PBEsol": 1.53, "RPBE": 1.58}, "easiest_direction_less_the_perfect_crystal_eV": {"r²SCAN": -1.16, "PBEsol": -1.4, "RPBE": -0.94}, "agreement": "The methods agree on the sign. In r²SCAN, PBEsol and RPBE the migration barrier is lower along the boundary. They span 0.46 eV, or 33% of the largest.", "with_the_segregation_energy_counted": {"about": "That difference plus the segregation energy is the change in the activation energy of the flux that this defect carries, while it's dilute and in equilibrium with the perfect crystal. A strongly bound one soon fills its sites, and then gains less. Another defect may carry more.", "easiest_direction_less_the_perfect_crystal_eV": {"r²SCAN": -2.22, "PBEsol": -2.41, "RPBE": -1.89}, "agreement": "The methods agree on the sign. In r²SCAN, PBEsol and RPBE that flux has a lower activation energy along the boundary. They span 0.52 eV, or 22% of the largest."}, "log10_rates": {"about": "The common logarithm of (kT/h) exp(−E/kT), per second, with that migration barrier as E. The prefactor is assumed, and entropies and correlation are left out, so it may be off by a few powers of ten. It's for a defect that is already there.", "at_100_C": {"easiest direction": {"r²SCAN": -22.9, "PBEsol": -21.4, "RPBE": -21.4, "spread": 1.5}, "perfect crystal": {"r²SCAN": -38.6, "PBEsol": -40.3, "RPBE": -34.1, "spread": 6.2}}, "at_400_C": {"easiest direction": {"r²SCAN": -6.7, "PBEsol": -5.9, "RPBE": -5.9, "spread": 0.8}, "perfect crystal": {"r²SCAN": -15.4, "PBEsol": -16.4, "RPBE": -12.9, "spread": 3.5}}}}, "structures": {"of": "Al in place of Ti, with one Ti vacancy, at the boundary, relaxed in r²SCAN", "cell_A": [[5.9852, 8.9778, 0.0], [-5.9852, 8.9778, 0.0], [0.0, 0.0, 25.1894]], "boundary_at_z_A": 12.59, "symbols": "N N N N N N N N N N N N N N N N Ti Ti Ti Ti Ti Ti Ti Ti Ti Ti Ti Ti Ti Ti Ti Ti N N N N N N N N N N N N N N N N N N N N N N N N N N N N N N N N N N N N N N N N N N N N N N N N N N N N N N N N N N N N N N N N N N N N N N N N N N N N N N N N N N N N N N N N N N N N N N N N N N N N N N N N N N N N N N N N N N N N N N N N Ti Ti Ti Ti Ti Ti Ti Ti Ti Ti Ti Ti Ti Ti Ti Ti Ti Ti Ti Ti Ti Ti Ti Ti Ti Ti Ti Ti Ti Ti Ti Ti Ti Ti Ti Ti Ti Ti Ti Ti Ti Ti Ti Ti Ti Ti Ti Ti Ti Ti Ti Ti Ti Ti Ti Ti Ti Ti Ti Ti Ti Ti Ti Ti Ti Ti Ti Ti Ti Ti Ti Ti Ti Ti Ti Ti Ti Ti Ti Ti Ti Ti Ti Ti Ti Ti Ti Ti Ti Ti Ti Ti Ti Ti Ti Ti Ti Ti Ti Ti Ti Ti Ti Ti Ti Ti Ti Ti Ti Ti Ti Ti Ti Ti Ti Ti Ti Ti Al", "lowest_form_A": [[2.98, 4.45, 0.02], [4.49, 6.99, 0.69], [3.0, 0.48, 1.34], [0.03, 0.4, 1.38], [3.02, 0.4, 23.81], [0.0, 0.48, 23.84], [1.49, 6.99, 24.5], [5.97, 4.45, 25.17], [2.98, 13.43, 0.02], [4.49, 15.97, 0.69], [3.0, 9.46, 1.34], [0.03, 9.38, 1.38], [3.02, 9.38, 23.81], [0.0, 9.46, 23.84], [1.49, 15.97, 24.5], [5.97, 13.43, 25.17], [4.51, 8.87, 0.07], [3.05, 2.56, 0.81], [1.46, 4.84, 1.36], [4.5, 5.07, 1.37], [1.5, 5.07, 23.82], [4.45, 4.84, 23.83], [0.05, 2.56, 24.38], [1.52, 8.87, 25.12], [4.51, 17.85, 0.07], [3.05, 11.54, 0.81], [1.46, 13.82, 1.36], [4.5, 14.05, 1.37], [1.5, 14.05, 23.82], [4.45, 13.82, 23.83], [0.05, 11.54, 24.38], [1.52, 17.85, 25.12], [1.55, 2.99, 2.08], [4.43, 3.01, 2.09], [2.97, 5.5, 2.76], [0.01, 5.48, 2.77], [4.49, 7.99, 3.49], [1.5, 7.99, 3.5], [3.0, 1.51, 4.17], [0.01, 1.51, 4.16], [1.49, 4.01, 4.89], [4.5, 4.0, 4.9], [2.99, 6.5, 5.61], [0.0, 6.5, 5.6], [1.48, 0.02, 6.27], [4.5, 0.02, 6.3], [3.0, 2.52, 7.0], [-0.0, 2.52, 7.0], [4.48, 5.01, 7.72], [1.51, 5.02, 7.72], [2.99, 7.51, 8.43], [5.99, 7.54, 8.43], [1.51, 1.04, 9.09], [4.43, 1.02, 9.05], [3.02, 3.37, 9.92], [0.02, 3.5, 9.83], [4.54, 6.02, 10.54], [1.44, 6.02, 10.54], [2.94, 8.62, 11.21], [6.0, 8.56, 11.23], [4.49, 1.94, 13.26], [0.01, 4.49, 12.58], [3.0, 4.48, 12.6], [1.46, 1.95, 13.29], [2.98, 8.45, 13.92], [5.97, 8.53, 13.94], [4.43, 5.95, 14.67], [1.56, 5.94, 14.68], [3.0, 3.46, 15.37], [5.99, 3.47, 15.36], [1.49, 0.97, 16.08], [4.49, 0.97, 16.07], [2.99, 7.45, 16.76], [5.98, 7.45, 16.75], [4.5, 4.96, 17.48], [1.49, 4.96, 17.48], [3.0, 2.47, 18.18], [5.99, 2.47, 18.19], [4.49, -0.02, 18.88], [1.5, -0.02, 18.89], [2.99, 6.46, 19.59], [5.98, 6.46, 19.59], [1.51, 3.97, 20.29], [4.48, 3.97, 20.3], [3.0, 1.48, 21.02], [0.0, 1.48, 21.02], [4.49, 7.97, 21.7], [1.5, 7.97, 21.7], [3.0, 5.46, 22.42], [5.96, 5.48, 22.43], [1.44, 3.0, 23.1], [4.54, 2.98, 23.12], [1.55, 11.96, 2.08], [4.43, 11.99, 2.09], [2.97, 14.48, 2.77], [0.01, 14.45, 2.77], [4.49, 16.97, 3.49], [1.5, 16.97, 3.48], [2.99, 10.49, 4.18], [0.01, 10.48, 4.18], [1.49, 12.98, 4.89], [4.5, 12.98, 4.9], [2.99, 15.47, 5.6], [0.0, 15.47, 5.6], [1.5, 8.99, 6.31], [4.5, 8.99, 6.28], [2.99, 11.49, 7.0], [0.01, 11.49, 7.02], [4.47, 14.01, 7.7], [1.5, 13.99, 7.72], [3.0, 16.5, 8.43], [5.98, 16.5, 8.45], [1.54, 9.99, 9.09], [4.49, 9.99, 9.1], [2.96, 12.5, 9.84], [0.0, 12.56, 9.84], [4.53, 14.99, 10.54], [1.48, 15.04, 10.55], [3.02, 17.84, 11.18], [5.97, 17.42, 11.3], [4.49, 10.98, 11.88], [0.0, 13.49, 12.56], [3.0, 13.47, 12.62], [1.54, 10.91, 13.24], [3.0, 17.41, 13.92], [5.98, 17.48, 13.99], [4.43, 14.93, 14.67], [1.55, 14.92, 14.68], [3.0, 12.43, 15.35], [5.98, 12.45, 15.36], [1.5, 9.94, 16.07], [4.49, 9.94, 16.08], [2.99, 16.43, 16.76], [5.98, 16.43, 16.76], [4.5, 13.94, 17.48], [1.48, 13.94, 17.48], [2.99, 11.45, 18.18], [5.98, 11.45, 18.19], [4.49, 8.95, 18.9], [1.5, 8.96, 18.89], [2.99, 15.44, 19.58], [5.98, 15.44, 19.59], [1.51, 12.94, 20.29], [4.48, 12.95, 20.3], [3.0, 10.46, 21.02], [0.0, 10.46, 21.02], [4.49, 16.95, 21.7], [1.5, 16.95, 21.7], [3.0, 14.44, 22.42], [5.96, 14.46, 22.42], [1.44, 11.98, 23.1], [4.54, 11.95, 23.12], [5.93, 7.45, 2.14], [3.05, 7.5, 2.14], [1.48, 1.0, 2.69], [4.52, 1.02, 2.73], [5.99, 3.48, 3.42], [3.0, 3.54, 3.54], [1.5, 6.0, 4.16], [4.48, 5.97, 4.18], [0.0, 8.5, 4.9], [2.99, 8.49, 4.89], [4.48, 2.01, 5.61], [1.5, 2.01, 5.58], [0.02, 4.5, 6.29], [3.0, 4.52, 6.33], [1.48, 7.01, 7.04], [4.5, 7.0, 7.02], [-0.01, 0.52, 7.69], [2.98, 0.5, 7.62], [4.56, 3.02, 8.44], [1.5, 3.04, 8.37], [-0.0, 5.48, 9.08], [2.97, 5.54, 9.17], [4.47, 7.96, 9.88], [1.48, 8.04, 9.91], [4.53, 4.18, 11.18], [1.54, 4.14, 11.22], [5.99, 6.52, 11.86], [4.51, 0.1, 12.61], [1.5, 0.11, 12.64], [3.0, 6.35, 13.42], [4.52, 3.92, 13.94], [1.47, 3.9, 13.96], [3.01, 1.47, 14.64], [0.06, 1.5, 14.73], [4.52, 7.96, 15.28], [1.46, 7.93, 15.31], [0.02, 5.47, 16.01], [3.0, 5.44, 16.14], [4.5, 2.96, 16.76], [1.49, 2.97, 16.77], [6.0, 0.48, 17.46], [2.98, 0.48, 17.49], [1.49, 6.96, 18.18], [4.5, 6.96, 18.17], [5.98, 4.48, 18.85], [3.0, 4.45, 18.91], [1.5, 1.97, 19.6], [4.49, 1.97, 19.6], [5.98, 8.46, 20.28], [3.0, 8.46, 20.31], [1.49, 5.95, 21.01], [4.48, 5.97, 21.03], [5.99, 3.51, 21.65], [2.99, 3.46, 21.77], [1.53, 1.01, 22.46], [4.47, 0.99, 22.49], [0.06, 7.5, 23.05], [2.94, 7.44, 23.05], [5.93, 16.43, 2.14], [3.05, 16.48, 2.14], [1.48, 9.98, 2.7], [4.52, 10.0, 2.72], [5.97, 12.46, 3.42], [2.99, 12.51, 3.54], [1.49, 14.97, 4.16], [4.49, 14.96, 4.19], [0.01, 17.48, 4.88], [2.98, 17.46, 4.88], [4.5, 10.99, 5.58], [1.48, 10.98, 5.61], [0.0, 13.46, 6.29], [2.98, 13.49, 6.33], [1.52, 15.99, 7.02], [4.49, 16.0, 7.03], [0.03, 9.54, 7.78], [3.02, 9.5, 7.68], [4.49, 12.03, 8.4], [1.46, 11.98, 8.49], [0.01, 14.53, 9.04], [3.01, 14.52, 9.19], [4.5, 17.02, 9.86], [1.5, 16.96, 9.86], [5.89, 10.48, 10.44], [3.05, 10.51, 10.4], [4.46, 12.89, 11.23], [1.48, 13.18, 11.19], [5.93, 15.36, 11.81], [4.46, 9.1, 12.52], [1.46, 9.05, 12.64], [2.93, 15.34, 13.4], [4.52, 13.08, 13.96], [1.48, 12.87, 13.94], [2.92, 10.42, 14.74], [-0.01, 10.51, 14.63], [4.5, 16.91, 15.3], [1.47, 16.91, 15.32], [-0.01, 14.46, 15.98], [2.99, 14.39, 16.13], [4.5, 11.94, 16.75], [1.5, 11.95, 16.76], [5.97, 9.44, 17.46], [3.01, 9.44, 17.49], [1.5, 15.94, 18.17], [4.49, 15.95, 18.17], [5.98, 13.47, 18.86], [3.0, 13.43, 18.92], [1.49, 10.95, 19.6], [4.49, 10.95, 19.6], [5.98, 17.44, 20.28], [3.0, 17.44, 20.31], [1.49, 14.93, 21.0], [4.48, 14.94, 21.02], [5.98, 12.49, 21.65], [2.99, 12.43, 21.78], [1.53, 9.99, 22.46], [4.47, 9.97, 22.49], [0.06, 16.47, 23.05], [2.94, 16.42, 23.05], [3.0, 1.48, 10.21]], "top_of_the_easiest_route_A": [[2.98, 4.45, 0.02], [4.49, 6.99, 0.69], [3.0, 0.48, 1.34], [0.03, 0.4, 1.38], [3.02, 0.4, 23.81], [0.0, 0.48, 23.84], [1.49, 6.99, 24.5], [5.97, 4.45, 25.17], [2.98, 13.43, 0.02], [4.49, 15.97, 0.69], [3.0, 9.46, 1.34], [0.03, 9.38, 1.38], [3.02, 9.38, 23.81], [0.0, 9.46, 23.84], [1.49, 15.97, 24.5], [5.97, 13.43, 25.17], [4.51, 8.87, 0.07], [3.05, 2.56, 0.81], [1.46, 4.84, 1.36], [4.5, 5.07, 1.37], [1.5, 5.07, 23.82], [4.45, 4.84, 23.83], [0.05, 2.56, 24.38], [1.52, 8.87, 25.12], [4.51, 17.85, 0.07], [3.05, 11.54, 0.81], [1.46, 13.82, 1.36], [4.5, 14.05, 1.37], [1.5, 14.05, 23.82], [4.45, 13.82, 23.83], [0.05, 11.54, 24.38], [1.52, 17.85, 25.12], [1.56, 2.99, 2.08], [4.43, 3.01, 2.09], [2.97, 5.5, 2.77], [0.01, 5.48, 2.77], [4.49, 8.0, 3.49], [1.5, 8.0, 3.5], [3.01, 1.51, 4.18], [0.01, 1.51, 4.17], [1.49, 4.01, 4.9], [4.5, 4.0, 4.91], [2.99, 6.5, 5.61], [0.0, 6.51, 5.62], [1.5, 0.03, 6.3], [4.5, 0.04, 6.33], [3.0, 2.53, 7.02], [-0.0, 2.53, 6.99], [4.49, 5.01, 7.73], [1.51, 5.03, 7.72], [2.99, 7.52, 8.43], [5.99, 7.52, 8.41], [1.51, 1.05, 9.13], [4.48, 1.08, 9.18], [2.96, 3.52, 9.84], [0.03, 3.53, 9.84], [4.53, 6.09, 10.4], [1.45, 6.04, 10.54], [2.98, 8.61, 11.2], [5.97, 8.46, 11.24], [4.52, 1.91, 13.04], [0.03, 4.54, 12.58], [2.92, 4.52, 12.66], [1.46, 1.95, 13.26], [3.0, 8.44, 13.93], [5.96, 8.56, 13.98], [4.42, 5.93, 14.64], [1.56, 5.93, 14.7], [3.0, 3.44, 15.33], [5.95, 3.46, 15.28], [1.49, 0.96, 16.06], [4.49, 0.96, 16.03], [2.99, 7.44, 16.75], [5.97, 7.44, 16.74], [4.5, 4.95, 17.45], [1.49, 4.96, 17.48], [3.0, 2.46, 18.16], [5.98, 2.46, 18.16], [4.48, -0.02, 18.87], [1.49, -0.03, 18.87], [2.99, 6.45, 19.58], [5.98, 6.45, 19.58], [1.51, 3.96, 20.28], [4.48, 3.96, 20.29], [3.0, 1.48, 21.01], [0.0, 1.48, 21.01], [4.49, 7.97, 21.69], [1.49, 7.97, 21.69], [3.0, 5.46, 22.42], [5.96, 5.48, 22.42], [1.44, 3.0, 23.1], [4.54, 2.98, 23.11], [1.55, 11.96, 2.08], [4.43, 11.99, 2.09], [2.97, 14.48, 2.77], [0.01, 14.46, 2.77], [4.49, 16.98, 3.5], [1.5, 16.98, 3.5], [3.0, 10.49, 4.18], [0.01, 10.49, 4.19], [1.49, 12.98, 4.9], [4.51, 12.98, 4.9], [3.0, 15.48, 5.61], [0.01, 15.48, 5.61], [1.5, 9.01, 6.32], [4.5, 9.0, 6.3], [3.01, 11.51, 6.99], [0.01, 11.5, 7.04], [4.49, 14.01, 7.7], [1.51, 14.0, 7.73], [3.0, 16.51, 8.45], [5.98, 16.51, 8.45], [1.54, 10.02, 9.11], [4.5, 10.02, 9.11], [3.0, 12.53, 9.82], [0.08, 12.48, 9.84], [4.55, 15.0, 10.53], [1.41, 15.03, 10.56], [2.95, 17.63, 11.22], [5.98, 17.63, 11.25], [4.5, 10.96, 11.92], [0.06, 13.45, 12.53], [3.02, 13.47, 12.61], [1.48, 10.9, 13.14], [2.95, 17.39, 13.94], [5.98, 17.41, 13.96], [4.42, 14.91, 14.68], [1.54, 14.9, 14.66], [3.0, 12.41, 15.34], [5.97, 12.44, 15.36], [1.49, 9.93, 16.04], [4.47, 9.94, 16.06], [2.98, 16.42, 16.75], [5.97, 16.42, 16.76], [4.49, 13.93, 17.48], [1.47, 13.93, 17.46], [2.98, 11.44, 18.17], [5.98, 11.44, 18.18], [4.48, 8.94, 18.89], [1.49, 8.95, 18.87], [2.99, 15.44, 19.58], [5.98, 15.43, 19.59], [1.5, 12.94, 20.28], [4.47, 12.94, 20.3], [3.0, 10.46, 21.01], [-0.0, 10.46, 21.01], [4.49, 16.94, 21.69], [1.49, 16.95, 21.69], [3.0, 14.44, 22.42], [5.96, 14.46, 22.42], [1.43, 11.97, 23.1], [4.54, 11.95, 23.12], [5.93, 7.45, 2.15], [3.06, 7.51, 2.15], [1.48, 1.0, 2.69], [4.52, 1.03, 2.74], [5.98, 3.48, 3.43], [3.0, 3.54, 3.56], [1.49, 6.0, 4.16], [4.49, 5.98, 4.2], [0.01, 8.5, 4.9], [2.99, 8.49, 4.89], [4.49, 2.02, 5.62], [1.51, 2.01, 5.58], [0.02, 4.51, 6.29], [3.0, 4.53, 6.35], [1.51, 7.03, 7.04], [4.5, 7.01, 7.03], [0.04, 0.54, 7.71], [2.97, 0.54, 7.72], [4.53, 3.05, 8.56], [1.47, 3.03, 8.4], [0.0, 5.5, 9.09], [3.02, 5.5, 9.22], [4.45, 8.01, 9.82], [1.5, 8.05, 9.9], [5.85, 1.97, 11.23], [2.97, 1.57, 10.4], [1.59, 4.19, 11.24], [4.44, -0.04, 12.62], [1.45, 0.08, 12.64], [2.98, 6.33, 13.41], [4.55, 3.92, 13.68], [1.47, 3.88, 13.98], [3.02, 1.46, 14.59], [0.06, 1.5, 14.74], [4.51, 7.97, 15.28], [1.45, 7.91, 15.32], [0.0, 5.46, 16.01], [2.99, 5.42, 16.12], [4.48, 2.95, 16.71], [1.48, 2.96, 16.78], [5.99, 0.48, 17.43], [2.97, 0.48, 17.47], [1.49, 6.96, 18.17], [4.49, 6.95, 18.16], [5.98, 4.47, 18.83], [3.0, 4.44, 18.89], [1.5, 1.96, 19.59], [4.49, 1.96, 19.58], [5.98, 8.46, 20.27], [2.99, 8.46, 20.3], [1.49, 5.95, 21.0], [4.48, 5.96, 21.02], [5.99, 3.51, 21.64], [2.98, 3.45, 21.77], [1.53, 1.01, 22.45], [4.47, 0.99, 22.48], [0.06, 7.49, 23.05], [2.94, 7.44, 23.04], [5.93, 16.43, 2.15], [3.06, 16.48, 2.15], [1.48, 9.98, 2.7], [4.53, 10.01, 2.73], [5.98, 12.46, 3.42], [2.99, 12.52, 3.54], [1.49, 14.98, 4.17], [4.49, 14.96, 4.19], [0.0, 17.48, 4.88], [2.99, 17.48, 4.92], [4.49, 11.0, 5.59], [1.5, 10.98, 5.61], [0.01, 13.46, 6.3], [2.99, 13.51, 6.32], [1.51, 16.0, 7.02], [4.49, 16.01, 7.05], [-0.0, 9.55, 7.8], [3.03, 9.52, 7.7], [4.48, 12.02, 8.43], [1.52, 11.97, 8.45], [-0.02, 14.46, 9.08], [3.04, 14.54, 9.18], [4.49, 17.04, 9.9], [1.49, 16.98, 9.88], [5.92, 10.52, 10.46], [3.03, 10.54, 10.47], [4.5, 12.92, 11.23], [1.58, 13.18, 11.18], [5.93, 15.42, 11.85], [4.48, 9.06, 12.51], [1.5, 8.98, 12.63], [2.95, 15.33, 13.4], [4.52, 13.06, 13.96], [1.51, 12.85, 13.94], [2.9, 10.4, 14.7], [-0.02, 10.48, 14.56], [4.49, 16.89, 15.31], [1.46, 16.9, 15.31], [-0.03, 14.44, 15.95], [2.97, 14.38, 16.13], [4.48, 11.94, 16.73], [1.49, 11.94, 16.75], [5.96, 9.44, 17.46], [3.0, 9.44, 17.48], [1.49, 15.93, 18.16], [4.48, 15.94, 18.17], [5.98, 13.46, 18.86], [2.99, 13.42, 18.91], [1.48, 10.94, 19.59], [4.48, 10.95, 19.58], [5.98, 17.43, 20.28], [2.99, 17.43, 20.3], [1.49, 14.92, 21.0], [4.48, 14.94, 21.02], [5.98, 12.48, 21.64], [2.99, 12.43, 21.77], [1.53, 9.98, 22.45], [4.47, 9.96, 22.49], [0.06, 16.47, 23.04], [2.94, 16.42, 23.05], [5.8, 6.21, 11.73]]}, "notes_on_the_results": {"doubts": ["For Al in place of Ti, with one Ti vacancy, at the boundary: the final single point at its highest point along [11-4] is magnetic, which lowers it by 0.07 eV in r²SCAN, and it wasn't relaxed in that state."]}, "run_times": ["search for forms and paths on the learned potential PET-MAD (271 atoms): 14,944 s on 16 vCPUs (AMD EPYC).", "r²SCAN relaxations of forms, paths and saddles in the DFT code, 22 runs (271 atoms): 50 to 210 s each on one H100.", "force constants on the learned potential PET-MAD, from which DFT's optimiser starts, 21 runs (271 atoms): 76 to 814 s each on 8 vCPUs (AMD EPYC, Intel Xeon).", "search for forms and paths on the learned potential PET-MAD, 13 runs (127 to 271 atoms): 4 to 5,852 s each on 8 vCPUs (AMD EPYC, Intel Xeon).", "r²SCAN single point, with a search for lower electronic states, in the DFT code, 15 runs (271 to 272 atoms): 74 to 176 s each on one H100.", "PBEsol stresses of the perfect crystal, for its lattice, in the DFT code (2 atoms): 5 s on 16 vCPUs (AMD EPYC).", "PBEsol single point, with a search for lower electronic states, in the DFT code, 4 runs (271 to 272 atoms): 43 to 52 s each on one H100.", "RPBE stresses of the perfect crystal, for its lattice, in the DFT code (2 atoms): 5 s on 16 vCPUs (AMD EPYC).", "RPBE single point, with a search for lower electronic states, in the DFT code, 4 runs (271 to 272 atoms): 41 to 66 s each on one H100.", "r²SCAN relaxations of forms, paths and saddles in the DFT code, 4 runs (127 atoms): 228 to 724 s each on 8 vCPUs (AMD EPYC).", "r²SCAN single point, with a search for lower electronic states, in the DFT code, 4 runs (127 atoms): 30 to 41 s each on one H200.", "PBEsol single point, with a search for lower electronic states, in the DFT code, 2 runs (127 atoms): 25 to 30 s each on one H200.", "RPBE single point, with a search for lower electronic states, in the DFT code, 2 runs (127 atoms): 19 to 24 s each on one H200.", "r²SCAN single point, with a search for lower electronic states, in the DFT code (128 atoms): 316 s on 16 vCPUs (AMD EPYC).", "PBEsol single point, with a search for lower electronic states, in the DFT code (128 atoms): 151 s on 16 vCPUs (AMD EPYC).", "RPBE single point, with a search for lower electronic states, in the DFT code (128 atoms): 141 s on 16 vCPUs (AMD EPYC)."]}